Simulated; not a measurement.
{"formula": "Sr3Ga3Ge2TaO14", "space_group": "P321", "property": "second-order optical susceptibility", "method": {"name": "r²SCAN perturbation theory to third order, for the electrons at low frequency with the ions held", "program": "The DFT code, with our own scripts for the figures over directions", "known_error": "In our tests on 17 crystals with gaps over 1.5 eV in r²SCAN, a main entry was typically 15% from the one measured with infrared light and at worst 3 times it, in NaNO₂, and small entries were far rougher."}, "notes": ["The response has local fields but no excitons, and keeps r²SCAN's own gap, which is about 4.3 eV on its k-mesh, though a mesh can miss the band edges.", "d is half of χ⁽²⁾, in Voigt's notation with x along a and z along c. Symmetry, and Kleinman's at low frequency, gives the entries that aren't listed, and all change sign in the inverted crystal.", "A powder's d is Kurtz and Perry's root mean square over orientations, which ignores phase matching. The largest d is a size, without its sign.", "Miller's ratio is the powder's d over the cube of the mean linear susceptibility.", "The values leave out spin–orbit coupling.", "The remaining notes are on the crystal's structure and ground state.", "In a wide-gap oxide of Ti, V, Nb, Ta, Mo or W, the gap in r²SCAN is typically 0 to 15% below the measured edge of absorption, by our tests."], "structure": {"cell": {"a": 8.395, "c": 5.118}, "sites": [["Sr", "3e", 0.4248, 0, 0], ["Ga", "3f", 0.7516, 0, 0.5], ["Ge", "2d", "1/3", "2/3", 0.4688], ["Ta", "1a", 0, 0, 0], ["O", "2d", "1/3", "2/3", 0.8038], ["O", "6g", 0.0905, 0.2183, 0.7674], ["O", "6g", 0.1589, 0.6951, 0.3204]], "relaxed_in": "r²SCAN", "starting_structure": "a calculated one from the Materials Cloud three-dimensional crystals database, as copied in the data set Massive Atomic Diversity"}, "values": {"powder_d_pm_per_V": 0.73, "largest_d_with_pump_and_harmonic_polarised_alike_pm_per_V": 1.05, "light_polarised_for_that_d": "along a", "d_pm_per_V": {"d11": -1.05}, "refractive_indices_for_light_polarised": {"across c": 1.815, "along c": 1.877}, "miller_ratio_pm_per_V": 0.054}, "ground_state": {"method": "r²SCAN", "program": "dft", "energy_above_hull_meV_per_atom": 0, "magnetic_order": "none"}, "run_times": {"this_property": ["r²SCAN DFPT Raman tensors and χ⁽²⁾ with their ground state (23 atoms, 12 k-points, 36-point k-mesh for the density and further k-points of its own for the field's response): 2.0 min on 16 vCPUs (AMD EPYC)."]}}